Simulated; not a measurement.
{"material": "amorphous Mg₀.₅Zr₀.₅O₀.₉₁N₀.₃₉ on GaN", "family": "amorphous insulators on GaN and silicon carbide", "design": {"channel": "GaN", "host": "Zr", "guest": "Mg", "share": 0.5, "nitrogen": 0.3}, "what": "one cell of amorphous Mg₀.₅Zr₀.₅O₀.₉₁N₀.₃₉", "formula": "Mg25Zr25N20O45", "method": "Quenched from the melt with the learned potential PET-MAD, which also gave the vibrations, and relaxed with its cell in r²SCAN (our DFT code). The gap with vibrations is from one snapshot, so its difference from the gap at rest is noisy. A gap is at Γ. It passes over one filled level for every 20 anions, and up to as many empty ones that are spread over fewer than ten atoms. The optical permittivity is from r²SCAN in VASP.", "check_against_measurements": {"summary": "Barriers for holes were compared with 18 photoemission values from three groups, mostly of simple oxides on GaN. A change of insulator within one group's values was 0.63 eV off, against 1.03 eV for predicting no change, but among the metal oxides alone it was hardly better than predicting no change. Barriers for electrons failed the same check (1.6 eV off, no better than no change), and oxynitrides, the interface's own dipole and the other properties are unchecked.", "properties": {"barrier for holes": {"bar": "missed, with an error in a change of 0.63 eV, where 0.5 was allowed and predicting no change gives 1.03", "least_change_taken_as_resolved": "0.65 eV"}}, "failed": {"barrier for electrons": "an error in a change of 1.63 eV, against a bar of 0.50 and 1.60 for predicting no change"}}, "known_limit": "Against 12 measured cases on GaN and SiC, ten of this method's conduction edges were within about 0.8 eV, as often high as low. MgO's was about 3 eV too low, and that of an oxide of Al and Ti 1.5 eV too high. So a change in the barrier for electrons between insulators was no better than predicting none.", "caveats": ["By our own rule, a cell is partly crystallised if its cations' strongest Bragg peak is over half a perfect crystal's. Glassy ones have 0.15 to 0.4 of it, and some lie between.", "The hybrid's gaps of these glasses can miss those of real films by about 2 eV either way. Silica's is 9.9 eV against a measured 8.9 (Afanas'ev and Stesmans, 2000), and MgO's barriers on GaN are 2.3 eV for holes and 0.1 for electrons, against a measured 1.2 and 2.8 (Supardan and colleagues, 2019)."], "quench_ps": 13.8, "partly_crystallised": false, "density_g_cm3": 4.305, "optical_permittivity_zz": 4.54, "gap_ev": {"r2scan": 3.192, "hse06": 3.949, "dielectric_dependent_pbe0": 4.448, "dielectric_dependent_pbe0_with_vibrations": 4.355}, "cations": {"Mg": {"anions_around": 4.72, "median_bond_angstrom": 2.073}, "Zr": {"anions_around": 5.68, "median_bond_angstrom": 2.132}}, "largest_force_left_ev_angstrom": 0.05, "structure_from_learned_potential": {"lattice_angstrom": [[11.522, 0.0, 0.0], [0.0, 11.522, 0.0], [0.0, 0.0, 11.522]], "sites_fractional": [["N", 0.7979, 0.2455, 0.3182], ["Mg", 0.1223, 0.3212, 0.5794], ["N", 0.9202, 0.4276, 0.1064], ["N", 0.8549, 0.6212, 0.7034], ["Mg", 0.039, 0.4689, 0.4004], ["O", 0.2799, 0.2668, 0.61], ["Zr", 0.1644, 0.8753, 0.1442], ["Zr", 0.6743, 0.103, 0.3257], ["Zr", 0.392, 0.6764, 0.6892], ["Zr", 0.4856, 0.1212, 0.8066], ["O", 0.8806, 0.3556, 0.8443], ["Mg", 0.1501, 0.6204, 0.1884], ["O", 0.7052, 0.8274, 0.5724], ["Zr", 0.31, 0.3685, 0.9903], ["O", 0.2464, 0.0082, 0.2208], ["Zr", 0.2666, 0.3429, 0.3053], ["Mg", 0.0878, 0.3721, 0.1216], ["Zr", 0.7873, 0.4047, 0.2372], ["N", 0.1819, 0.7614, 0.2963], ["Zr", 0.3355, 0.3999, 0.7031], ["N", 0.4038, 0.5279, 0.5902], ["N", 0.5902, 0.0969, 0.4808], ["Zr", 0.719, 0.0323, 0.9297], ["O", 0.8046, 0.6306, 0.9463], ["O", 0.6323, 0.9003, 0.3563], ["Zr", 0.8913, 0.8324, 0.2099], ["O", 0.5382, 0.6652, 0.0555], ["N", 0.4742, 0.4137, 0.0304], ["Zr", 0.9015, 0.7505, 0.8317], ["N", 0.2557, 0.2843, 0.1294], ["O", 0.5339, 0.6931, 0.797], ["Zr", 0.0813, 0.7742, 0.4379], ["N", 0.3679, 0.953, 0.4367], ["O", 0.2678, 0.7373, 0.5381], ["O", 0.0616, 0.6119, 0.504], ["O", 0.0323, 0.6428, 0.8906], ["O", 0.8708, 0.4839, 0.3705], ["Mg", 0.933, 0.1234, 0.2646], ["Zr", 0.5226, 0.521, 0.4165], ["N", 0.6633, 0.5567, 0.5328], ["Zr", 0.6256, 0.3912, 0.6331], ["Mg", 0.5477, 0.8683, 0.8043], ["Mg", 0.7973, 0.8993, 0.4373], ["N", 0.8797, 0.0662, 0.8104], ["Mg", 0.8969, 0.2416, 0.718], ["Mg", 0.1962, 0.0664, 0.3773], ["Zr", 0.2041, 0.6291, 0.9052], ["O", 0.9494, 0.8616, 0.7053], ["O", 0.741, 0.7526, 0.1709], ["O", 0.1711, 0.4752, 0.6885], ["N", 0.4832, 0.6781, 0.3353], ["Mg", 0.8262, 0.6243, 0.4489], ["O", 0.0295, 0.2078, 0.0395], ["O", 0.869, 0.0172, 0.5482], ["Mg", 0.8024, 0.5025, 0.8333], ["Mg", 0.4985, 0.5299, 0.1657], ["O", 0.355, 0.5349, 0.8391], ["O", 0.5307, 0.3466, 0.4851], ["O", 0.4981, 0.2828, 0.7035], ["O", 0.12, 0.9484, 0.4976], ["Mg", 0.3417, 0.7795, 0.3744], ["Mg", 0.8426, 0.3285, 0.4732], ["O", 0.6261, 0.9007, 0.9989], ["Mg", 0.5031, 0.011, 0.0591], ["Mg", 0.1627, 0.1358, 0.1356], ["N", 0.2479, 0.7578, 0.0179], ["N", 0.5799, 0.1508, 0.9579], ["N", 0.1514, 0.994, 0.9947], ["O", 0.3333, 0.1878, 0.3786], ["Zr", 0.4472, 0.1865, 0.5198], ["O", 0.3989, 0.4499, 0.2912], ["Zr", 0.0297, 0.012, 0.6465], ["O", 0.0582, 0.1859, 0.6678], ["Mg", 0.5238, 0.5473, 0.9081], ["Mg", 0.9394, 0.5916, 0.0426], ["N", 0.4142, 0.9596, 0.8994], ["Zr", 0.5778, 0.7881, 0.2402], ["Zr", 0.6883, 0.6688, 0.6734], ["O", 0.8837, 0.8781, 0.9756], ["O", 0.642, 0.4968, 0.7788], ["Mg", 0.0035, 0.5303, 0.6487], ["O", 0.0073, 0.9666, 0.1664], ["Mg", 0.4237, 0.7888, 0.0298], ["Mg", 0.694, 0.7432, 0.0047], ["O", 0.1296, 0.4683, 0.2534], ["Mg", 0.2286, 0.1562, 0.7308], ["N", 0.9092, 0.7743, 0.38], ["Mg", 0.5466, 0.9212, 0.5059], ["O", 0.7176, 0.3295, 0.0813], ["O", 0.7627, 0.2954, 0.6211], ["N", 0.1842, 0.9844, 0.7279], ["O", 0.8213, 0.9935, 0.2913], ["Zr", 0.5617, 0.2637, 0.0895], ["O", 0.4593, 0.8367, 0.6407], ["O", 0.3098, 0.2637, 0.8447], ["Zr", 0.9782, 0.0297, 0.9753], ["O", 0.255, 0.746, 0.7762], ["O", 0.7319, 0.8158, 0.8006], ["O", 0.1933, 0.41, 0.4529], ["N", 0.5424, 0.1248, 0.2043], ["Zr", 0.875, 0.2904, 0.004], ["O", 0.1829, 0.4958, 0.021], ["N", 0.6274, 0.0279, 0.7615], ["Mg", 0.4072, 0.0372, 0.2835], ["O", 0.4484, 0.8855, 0.169], ["O", 0.6309, 0.4822, 0.2685], ["Mg", 0.2277, 0.5586, 0.5302], ["O", 0.9737, 0.3886, 0.557], ["O", 0.0112, 0.7177, 0.1359], ["O", 0.0909, 0.1795, 0.2994], ["Zr", 0.3011, 0.9181, 0.5898], ["O", 0.8265, 0.1137, 0.0479], ["Zr", 0.2485, 0.9074, 0.8774], ["Zr", 0.7752, 0.9595, 0.6844], ["O", 0.3869, 0.0749, 0.6576]]}, "structure_after_r2scan": {"lattice_angstrom": [[12.149, -0.246, 0.287], [-0.246, 10.913, -0.23], [0.287, -0.23, 11.328]], "sites_fractional": [["N", 0.788, 0.2485, 0.317], ["Mg", 0.1368, 0.3226, 0.5941], ["N", 0.925, 0.4185, 0.1108], ["N", 0.8503, 0.6143, 0.6812], ["Mg", 0.0509, 0.456, 0.4125], ["O", 0.2807, 0.2546, 0.6119], ["Zr", 0.1415, 0.8587, 0.1222], ["Zr", 0.6584, 0.1116, 0.3366], ["Zr", 0.4098, 0.6853, 0.7136], ["Zr", 0.4855, 0.115, 0.8132], ["O", 0.9144, 0.3779, 0.8251], ["Mg", 0.1472, 0.6023, 0.1596], ["O", 0.7094, 0.843, 0.5836], ["Zr", 0.3174, 0.3697, 0.9932], ["O", 0.2247, 0.0103, 0.2003], ["Zr", 0.2712, 0.3566, 0.3045], ["Mg", 0.0744, 0.3348, 0.1551], ["Zr", 0.8008, 0.414, 0.2457], ["N", 0.1922, 0.7556, 0.2632], ["Zr", 0.3671, 0.3893, 0.6887], ["N", 0.3843, 0.5575, 0.5887], ["N", 0.5884, 0.1453, 0.5021], ["Zr", 0.7044, 0.0995, 0.9589], ["O", 0.8046, 0.6132, 0.9409], ["O", 0.6191, 0.9217, 0.3634], ["Zr", 0.886, 0.8287, 0.2202], ["O", 0.5401, 0.6887, 0.0508], ["N", 0.4723, 0.4276, 0.0373], ["Zr", 0.8976, 0.7332, 0.8253], ["N", 0.2556, 0.2804, 0.1308], ["O", 0.5524, 0.6964, 0.7966], ["Zr", 0.0987, 0.773, 0.413], ["N", 0.3807, 0.9782, 0.4329], ["O", 0.254, 0.7477, 0.4928], ["O", 0.0587, 0.6176, 0.5111], ["O", 0.0258, 0.6217, 0.8626], ["O", 0.8856, 0.4789, 0.3875], ["Mg", 0.9103, 0.1236, 0.2394], ["Zr", 0.4927, 0.5327, 0.4434], ["N", 0.6413, 0.5353, 0.5291], ["Zr", 0.6241, 0.3541, 0.6129], ["Mg", 0.5772, 0.8688, 0.8582], ["Mg", 0.8182, 0.911, 0.4585], ["N", 0.8555, 0.106, 0.8441], ["Mg", 0.9091, 0.2392, 0.6992], ["Mg", 0.1522, 0.0898, 0.3437], ["Zr", 0.1916, 0.5966, 0.8705], ["O", 0.9537, 0.8935, 0.7522], ["O", 0.737, 0.7521, 0.1806], ["O", 0.1685, 0.478, 0.7107], ["N", 0.4904, 0.68, 0.3217], ["Mg", 0.8936, 0.6265, 0.4926], ["O", 0.0388, 0.2017, 0.0197], ["O", 0.8805, 0.0347, 0.5796], ["Mg", 0.7845, 0.4762, 0.8218], ["Mg", 0.5089, 0.5489, 0.1752], ["O", 0.3654, 0.5299, 0.835], ["O", 0.4707, 0.3546, 0.5212], ["O", 0.5016, 0.2927, 0.7321], ["O", 0.1147, 0.9611, 0.4684], ["Mg", 0.3474, 0.791, 0.335], ["Mg", 0.8571, 0.3184, 0.4736], ["O", 0.6398, 0.9305, 0.0208], ["Mg", 0.4976, 0.0175, 0.0679], ["Mg", 0.1721, 0.1248, 0.0842], ["N", 0.2361, 0.7472, 0.993], ["N", 0.5421, 0.1679, 0.9719], ["N", 0.1345, 0.9792, 0.9678], ["O", 0.2969, 0.1897, 0.3703], ["Zr", 0.4171, 0.1594, 0.5056], ["O", 0.4188, 0.4399, 0.2976], ["Zr", 0.0468, 0.0024, 0.6347], ["O", 0.0701, 0.1771, 0.6845], ["Mg", 0.5326, 0.5488, 0.909], ["Mg", 0.9376, 0.5811, 0.0281], ["N", 0.4152, 0.9354, 0.9058], ["Zr", 0.5792, 0.806, 0.232], ["Zr", 0.6865, 0.6573, 0.6654], ["O", 0.8821, 0.8467, 0.9881], ["O", 0.6403, 0.4864, 0.7653], ["Mg", 0.9968, 0.4972, 0.6995], ["O", 0.9989, 0.964, 0.1602], ["Mg", 0.4008, 0.7833, 0.0367], ["Mg", 0.7211, 0.7628, 0.0076], ["O", 0.1358, 0.4652, 0.2588], ["Mg", 0.2284, 0.148, 0.74], ["N", 0.9252, 0.7794, 0.3869], ["Mg", 0.5682, 0.9364, 0.5307], ["O", 0.7274, 0.2901, 0.0181], ["O", 0.7734, 0.2977, 0.6249], ["N", 0.1911, 0.9654, 0.7077], ["O", 0.8178, 0.9875, 0.3053], ["Zr", 0.5679, 0.2993, 0.1099], ["O", 0.4584, 0.8296, 0.6191], ["O", 0.31, 0.2585, 0.8461], ["Zr", 0.9631, 0.0112, 0.9705], ["O", 0.2527, 0.7316, 0.7487], ["O", 0.7405, 0.8089, 0.8142], ["O", 0.2006, 0.4204, 0.4642], ["N", 0.5353, 0.1449, 0.2212], ["Zr", 0.8987, 0.2852, 0.9818], ["O", 0.1855, 0.4908, 0.0115], ["N", 0.6336, 0.0348, 0.7835], ["Mg", 0.3744, 0.0518, 0.2686], ["O", 0.4345, 0.8897, 0.1795], ["O", 0.6448, 0.4505, 0.2084], ["Mg", 0.2151, 0.5801, 0.5581], ["O", 0.9864, 0.3637, 0.5671], ["O", 0.01, 0.7083, 0.1308], ["O", 0.053, 0.2079, 0.2857], ["Zr", 0.3105, 0.9049, 0.5779], ["O", 0.8435, 0.1093, 0.0744], ["Zr", 0.2512, 0.8935, 0.8672], ["Zr", 0.7839, 0.9712, 0.7204], ["O", 0.3911, 0.0685, 0.6622]]}, "run_times": ["r²SCAN and HSE06 on the channel's crystal in our DFT code (4 atoms): 11 s on 16 vCPUs (Intel Xeon).", "melt, quench and vibrations of the glass with PET-MAD, 6 runs (115 atoms): 2,137 to 2,238 s each on 4 vCPUs (AMD EPYC).", "r²SCAN relaxation of the glass in our DFT code, 6 runs (115 atoms): 210 to 1,038 s each on 16 vCPUs (AMD EPYC, Intel Xeon).", "levels of the glass in our DFT code, once with HSE06 and twice with dielectric-dependent PBE0, 6 runs (115 atoms): 276 to 487 s each on 16 vCPUs (AMD EPYC, Intel Xeon).", "melt and quench of the insulator on the channel with PET-MAD, 10 runs (296 atoms): 733 to 1,721 s each on 16 vCPUs (AMD EPYC, Intel Xeon).", "r²SCAN relaxation of the stack in our DFT code, 10 runs (386 atoms): 341 to 924 s each on 16 vCPUs (AMD EPYC, Intel Xeon)."]}